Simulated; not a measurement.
{"formula": "Ba3Te2S", "space_group": "P-3m1", "property": "band gap", "method": {"name": "HSE06, without phonons or spin–orbit coupling, but for the values that name the coupling", "program": "dft", "known_error": "In our tests on 150 semiconductors to which it gave 1 to 4 eV, HSE06 missed the measured gap by 0.3 eV on average, and was up to about 1 eV too narrow in ionic ones."}, "notes": ["The change that spin–orbit coupling makes to the gap is from HSE06 made self-consistent with it.", "In our tests on 16 gaps under 4 eV, HSE06 with the coupling was 0.2 eV narrower than measured on average, and it can be 1 eV narrower in an ionic crystal."], "structure": {"cell": {"a": 4.8, "c": 11.829}, "sites": [["Ba", "1a", 0, 0, 0], ["Ba", "2d", "1/3", "2/3", 0.3535], ["Te", "2d", "1/3", "2/3", 0.8234], ["S", "1b", 0, 0, 0.5]], "relaxed_in": "r²SCAN+rVV10", "starting_structure": "a calculated one from the Open Quantum Materials Database"}, "values": {"band_gap_eV": 2.3, "gap_type": "indirect", "valence_top_at": "Γ", "conduction_bottom_at": "M", "least_direct_gap_eV": 2.67, "least_direct_gap_at": "M", "band_gap_with_spin_orbit_eV": 2.03, "least_direct_gap_with_spin_orbit_eV": 2.48}, "ground_state": {"method": "r²SCAN+rVV10", "program": "dft", "energy_above_hull_meV_per_atom": 28, "band_gap_eV": 1.87, "band_gap_with_spin_orbit_eV": 1.63, "magnetic_order": "none"}, "run_times": {"this_property": ["HSE06 single point with band energies (6 atoms, 50 k-points, bands at 2 k-points): 17 s on 16 vCPUs (AMD EPYC).", "HSE06 single point (6 atoms, 36 k-points): 10 s on 16 vCPUs (AMD EPYC).", "HSE06+SOC single point (6 atoms, 36 k-points): 44 s on 16 vCPUs (AMD EPYC).", "Together these used 19 vCPU-minutes."]}}